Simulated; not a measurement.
{"formula": "GdGaO3", "space_group": "Pnma", "property": "pair of antisites", "of": {"defect": "Ga and Gd on each other's sites", "charge": 0}, "method": {"name": "r²SCAN supercell, relaxed in a fixed cell", "program": "dft", "known_error": "It wasn't checked against measurement; in seven tests a larger cell changed it by up to 0.34 eV, and may change it by more where the two atoms aren't neighbours or leave their sites."}, "notes": ["Two nearby atoms of unlike elements, from among Ga and Gd, were exchanged in an antiferromagnetic supercell of 80 atoms that repeats every 10.6 Å, and all atoms were relaxed in the fixed cell.", "Only the neutral defect was calculated, though in a crystal with a gap a charged one may cost less.", "The remaining notes are on the crystal's structure and ground state.", "The gap in r²SCAN is typically 20 to 30% too narrow, by our tests.", "r²SCAN can choose the wrong magnetic order, or give one to a crystal that really has none."], "caution": "The crystal's structure or ground state is in some doubt; see the notes after the results.", "values": {"energy_to_exchange_two_nearby_atoms_eV": 3.22}, "structure": {"cell": {"a": 5.539, "b": 7.614, "c": 5.322}, "sites": [["Gd", "4c", 0.0603, 0.25, 0.4847], ["Ga", "4a", 0, 0, 0], ["O", "4c", 0.4716, 0.25, 0.5964], ["O", "8d", 0.2009, 0.5502, 0.7003]], "relaxed_in": "r²SCAN", "starting_structure": "a calculated one from the Materials Project"}, "ground_state": {"method": "r²SCAN", "program": "dft", "energy_above_hull_meV_per_atom": 24, "magnetic_order": "antiferromagnetic"}, "notes_on_the_results": {"notes": ["The cheapest pair is Ga–Gd (3.09 Å), whose exchange takes 3.22 eV.", "The mean distance to the atoms that were nearest to each site goes from 1.99 to 2.20 Å with Gd on Ga's site (6 O) and from 2.39 to 2.34 Å with Ga on Gd's site (6 O, which end at 1.88 to 3.26 Å). The distances that shorten by 0.4 Å or more, to under 3.6 Å, are 2 Ga–O from 2.30 to 1.90 Å, 1 Gd–O from 4.04 to 3.59 Å, 1 Ga–O from 3.31 to 2.89 Å, 2 Ga–O from 3.89 to 3.44 Å, 1 O–O from 3.22 to 2.66 Å, 2 O–O from 3.68 to 3.26 Å and 2 more, which may include new bonds. One O atom moves by 0.7 Å.", "The exchanged atoms' moments: Gd +6.8 μB, against +6.9 on its own site. Each is counted in a sphere whose size follows the atom's shortest bond, so part of a change can come from that. The crystal's gap in r²SCAN is 4.65 eV, and the swap leaves 1.0 electrons in it, about 0.4 eV above the valence band. Further filled levels lie up to about 0.3 eV above the valence band.", "A learned potential (PET-OMat) gave DFT its first guesses, and found no other low minimum by pushing the atoms around this pair, leaving aside any in which it goes back. Also relaxed: Ga–Gd (3.22 Å), 0.19 eV higher; Ga–Gd (3.36 Å), 0.21 eV higher.", "The remaining notes are on the crystal's structure and ground state.", "Learned potentials relaxed some other structures of this formula and put them higher, and DFT didn't calculate them, so one may still be lower."]}, "run_times": {"this_property": ["The learned potential PET-OMat, relaxations of a supercell with an antisite pair (80 atoms, 3 defect positions): 39 s on 16 vCPUs (AMD EPYC).", "r²SCAN relaxation in a fixed cell, 4 runs (80 atoms, 8 k-points, spin-polarised, 5 steps): 66 s to 2.2 min each on 16 vCPUs, summing to 6.0 min.", "r²SCAN single point, 4 runs (80 atoms, spin-polarised): from 41 s (8 k-points) to 85 s (16 k-points) on 16 vCPUs (AMD EPYC), summing to 4.1 min.", "r²SCAN single point, 2 runs (20 atoms, spin-polarised): 21 s (32 k-points) and 28 s (64 k-points) on 4 vCPUs (AMD EPYC).", "Together these used 2.9 vCPU-hours.", "Its runs, timed or not, include those on the perfect crystal."]}}